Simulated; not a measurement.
{"formula": "V3Co5", "space_group": "Cmmm", "property": "orbital make-up of the electronic states", "method": {"name": "r²SCAN, with Löwdin's projections of the states", "program": "our DFT code", "known_error": "In our tests on 61 crystals, our DFT code and VASP agreed within 0.05 eV on a centre and 1 point on a share nine times in ten, but another choice of orbitals often changes a share by 10 to 60% of itself, and typically moves a centre by 0.1 eV, or by 0.3 for an early metal's d and 0.7 for a metal's p."}, "notes": ["Our DFT code projects the states on free atoms' orbitals, made orthogonal by Löwdin's method, and our own script averages over energy, so counts and shares are approximate.", "A shell's centre is the mean energy of the middle 80% of its filled states, over all its element's atoms, and its marks are the means around their 10% and 90% points. Its count includes its share of the bonds, so a formally empty shell has one too.", "Energies are from the Fermi level, and states are counted down to −12 eV, or −17 for V 3d. A shell may have gaps between its marks, so its centre is a mean and needn't be a level. Weight in a distant band can pull a mark far out, and the centre too.", "Densities of states are of both spins, and are converged to about 5%, except beside narrow peaks and in dips. Those at the Fermi level are averaged over about 0.1 eV, so beside a steep edge they take in its tail.", "The rest of the states lies in shells that aren't named, such as most elements' outer s, or in no orbital, as between the atoms. Most metals' empty p shells aren't projected on, so their neighbours' counts and shares take in part of that weight.", "The remaining notes are on the crystal's structure and ground state.", "r²SCAN puts the magnetic metals Cr, Fe and Co too low in energy beside many of their compounds, so one that has been made can seem unstable, most of all where that element is among its competing phases.", "r²SCAN can give a metal moments that are too large, or that the real one lacks, and can choose the wrong order."], "caution": "The crystal's structure or ground state is in some doubt; see the notes after the results.", "values": {"filled_shells": {"V 3d": {"electrons_per_atom": 4.0, "centre_eV": -2.13, "lower_mark_eV": -4.5, "upper_mark_eV": -0.3}, "Co 3d": {"electrons_per_atom": 7.7, "centre_eV": -2.8, "lower_mark_eV": -4.6, "upper_mark_eV": -1.1}}, "states_at_the_fermi_level_per_eV_per_atom": 0.86, "mean_states_per_eV_per_atom_in_ranges_from_the_fermi_level": {"−1.5 to 0 eV": 0.94, "−0.3 to 0 eV": 1.07, "0 to 0.3 eV": 0.79, "0 to 1.5 eV": 1.21}, "shares_at_the_fermi_level_percent": {"V 3d": 47, "Co 3d": 43, "the rest": 10}, "states_at_the_fermi_level_per_eV_per_atom_of_its_element": {"V 3d": 1.08, "Co 3d": 0.59}}, "structure": {"cell": {"a": 5.773, "b": 8.066, "c": 4.031}, "sites": [["V", "2a", 0, 0, 0], ["V", "4j", 0, 0.2563, 0.5], ["Co", "2b", 0.5, 0, 0], ["Co", "4e", 0.25, 0.25, 0], ["Co", "4h", 0.2459, 0, 0.5]], "relaxed_in": "r²SCAN", "starting_structure": "a guess, made by putting other elements into another crystal's structure, and relaxing or resizing it with learned potentials"}, "ground_state": {"method": "r²SCAN", "program": "our DFT code", "energy_above_hull_meV_per_atom": 68, "magnetic_order": "ferromagnetic", "kind_of_order_is_decided_in_this_method": false}, "notes_on_the_results": {"notes": ["Within 1.5 eV of the Fermi level the density of states, per eV and atom and averaged over about 0.1 eV, is highest (2.45) at the upper end of that range. Within 1.5 eV of the Fermi level it is lowest (0.75) at −0.70 eV.", "The remaining notes are on the crystal's structure and ground state.", "The crystal's relaxation began in space group Amm2 with 8 atoms in the primitive cell, and ended within 0.03 Å of the higher symmetry of space group Cmmm.", "Learned potentials relaxed some other structures of this formula and put them higher, and DFT didn't calculate them, so one may still be lower.", "The magnetic order is undecided, since the lowest states are too close to rank with confidence."]}, "run_times": {"this_property": ["Our DFT code, r²SCAN single point with density of states (8 atoms, 576 k-points, 3,136-point k-mesh for the density of states, spin-polarised): 44 s on 16 vCPUs (AMD EPYC)."]}}